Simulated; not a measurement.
{"formula": "MgCdTe2", "space_group": "Pm", "property": "surface energy and band edges", "of": {"face": "(1 0 1)", "terminations": ["CdTe (out of MgCdTe2), with MgCdTe2 at 2.35 Å beneath it as cut", "MgTe (out of MgCdTe2), with MgCdTe2 at 2.33 Å beneath it as cut"]}, "method": {"name": "r²SCAN+rVV10 on a slab, with HSE06 for the band edges that are marked so", "program": "dft", "known_error": "In our tests on ten faces, ionisation energies were on average 0.4 eV off in HSE06 and 0.8 in r²SCAN, and up to 1.1 and 1.7 too low (MgO), and seven faces' affinities 0.3 and 0.4 eV off on average, and up to 0.9 and 1.2; the surface energy is untested."}, "notes": ["The cut isn't flat, but goes round some atoms.", "The cut breaks 1.7 Cd–Te (2.80 Å) and 1.7 Mg–Te (2.77 Å) bonds per nm², for the two new faces together.", "The slab's two sides differ, so its energy and stress are their means, and any pair of numbers is in the order of the terminations.", "The slab is bare and stoichiometric. A learned potential (PET-OMat) chose its cut and starting positions, from which r²SCAN+rVV10 relaxed it, with its middle held. A reconstruction may have been missed.", "The remaining notes are on the crystal's structure and ground state.", "The gap in r²SCAN+rVV10 is typically 20 to 30% too narrow, by our tests.", "With spin–orbit coupling a gap in r²SCAN+rVV10 is usually too narrow, so it needn't be nearer the real one than the gap without."], "caution": "The crystal's structure or ground state is in some doubt; see the notes after the results.", "structure": {"cell": {"a": 7.862, "b": 4.66, "c": 7.87, "beta": 108.48}, "sites": [["Mg", "1a", 0, 0, 0], ["Mg", "1b", 0.2502, 0.5, 0.2663], ["Cd", "1a", 0.5095, 0, 0.5082], ["Cd", "1b", 0.5025, 0.5, 0.003], ["Te", "1a", 0.1188, 0, 0.3823], ["Te", "1a", 0.6288, 0, 0.8831], ["Te", "1b", 0.1217, 0.5, 0.8805], ["Te", "1b", 0.6395, 0.5, 0.3842]], "relaxed_in": "r²SCAN+rVV10", "starting_structure": "a calculated one from the Alexandria database", "slab": {"atoms": 40, "thickness_A": 23.0, "surface_cell": {"a": 4.66, "b": 12.77, "gamma": 90.0}}}, "values": {"mean_surface_energy_J_per_m2": 0.36, "ionisation_energy_eV": [5.08, 5.03], "electron_affinity_eV": [3.36, 3.31], "ionisation_energy_hse06_eV": [5.28, 5.25], "electron_affinity_hse06_eV": [3.17, 3.15], "mean_tensile_surface_stress_averaged_over_directions_N_per_m": 0.1, "outer_atoms_move_out_from_slab_middle_A": [{"Cd": -0.47, "Te": -0.06}, {"Te": -0.1, "Mg": -0.4}]}, "ground_state": {"method": "r²SCAN+rVV10", "program": "dft", "energy_above_hull_meV_per_atom": 71, "magnetic_order": "none"}, "notes_on_the_results": {"notes": ["The values leave out spin–orbit coupling, which takes the crystal's gap from 1.72 to 1.49 eV, and can move both band edges.", "The remaining notes are on the crystal's structure and ground state.", "Another structure of this formula, one from the Materials Project in space group R3m, lies 68 meV per atom below the crystal."]}, "run_times": {"this_property": ["The learned potential PET-OMat, first guess at the structure, which DFT may not use (8 atoms): 14 s on 4 vCPUs (AMD EPYC).", "The learned potential PET-OMat, screening and relaxations of candidate slabs, 4 runs (at most 128 atoms): from 40 s (1 face) to 4.0 min (14 faces) on 16 vCPUs, summing to 7.4 min.", "r²SCAN+rVV10 single point, 21 runs: from 12 s (24 atoms, 10 k-points, cell with vacuum) to 3.8 min (48 atoms, 36 k-points, cell with vacuum) on 16 vCPUs, summing to 23 min.", "r²SCAN+rVV10 single point, 6 runs: from 8 s (8 atoms, 60 k-points) to 20 s (16 atoms, 36 k-points) on 4 vCPUs, summing to 81 s.", "r²SCAN+rVV10 relaxation in a fixed cell, 7 runs (cell with vacuum): from 37 s (32 atoms, 4 k-points, 6 steps) to 5.0 min (48 atoms, 20 k-points, 6 steps) on 16 vCPUs, summing to 15 min.", "r²SCAN+rVV10 single point with band energies, 2 runs (cell with vacuum): 2.5 min (48 atoms, 9 k-points, bands at 12 k-points) and 2.8 min (40 atoms, 10 k-points, bands at 18 k-points) on 16 vCPUs (Intel Xeon).", "r²SCAN+rVV10 single point with band energies (8 atoms, 45 k-points, bands at 1 k-point): 9 s on 4 vCPUs (AMD EPYC).", "HSE06 single point with band energies (8 atoms, 45 k-points, bands at 1 k-point): 25 s on 16 vCPUs (Intel Xeon).", "HSE06 single point, 3 runs (cell with vacuum): from 66 s (24 atoms, 3 k-points) to 4.7 min (32 atoms, 9 k-points) on 16 vCPUs (Intel Xeon), summing to 8.1 min.", "Together these used 16 vCPU-hours.", "These runs were for 5 cuts of its faces together."]}}